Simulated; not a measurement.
{"material": "amorphous Hf₅₃Sc₄₇ oxide", "nominal_atomic_percent": {"Hf": 19.17, "O": 63.83, "Sc": 17.0}, "how_its_cells_were_made": "The learned potential PET-MAD-S 1.6 cooled 6 melts of about 100 atoms (starting temperature 3900 to 4500 K) at 86 to 290 K/ps, with its pressure corrected to DFT's, to 45% of their starting temperature, and then to 300 K in a few ps. VASP, in r²SCAN+rVV10 without spin, then relaxed each glass's atoms and volume at 0 K. Springs kept the hot anions from pairing. So fast a quench leaves more disorder than a real glass has, and the composition may really crystallise or unmix.", "cell": "Number 2 of 6. One cell's values scatter about the glass's.", "atoms_in_the_cell": {"Hf": 19, "O": 65, "Sc": 18}, "structure": {"method": "A learned potential's quench, last relaxed in r²SCAN+rVV10 by our DFT code.", "cubic_cell_side_angstrom": 10.856, "positions_angstrom": {"Hf": [[6.74, 3.53, 9.82], [4.79, 5.9, 5.2], [1.76, 3.11, 5.27], [3.73, 7.98, 3.16], [1.0, 2.19, 1.57], [3.76, 3.15, 8.14], [0.68, 1.97, 8.73], [0.25, 10.07, 10.52], [5.85, 0.61, 8.25], [3.63, 0.72, 10.6], [7.99, 9.25, 8.51], [10.8, 7.98, 8.3], [9.73, 1.49, 3.87], [10.8, 7.47, 1.55], [0.5, 6.57, 4.73], [4.9, 8.24, 8.13], [8.72, 9.32, 2.89], [7.89, 4.55, 4.96], [5.9, 4.25, 2.22]], "O": [[5.08, 0.22, 1.12], [10.46, 9.62, 1.58], [8.76, 7.53, 1.68], [6.77, 6.05, 5.76], [2.49, 6.12, 0.58], [5.01, 1.96, 9.57], [8.24, 0.51, 2.96], [2.56, 2.04, 9.52], [6.69, 8.29, 7.15], [5.22, 4.46, 8.93], [7.01, 2.87, 0.81], [6.72, 7.96, 9.7], [6.3, 5.48, 0.49], [4.68, 9.95, 6.97], [7.97, 4.66, 2.9], [4.6, 10.04, 9.45], [3.56, 4.39, 6.28], [8.19, 4.84, 9.61], [0.3, 5.79, 2.76], [7.29, 9.72, 1.5], [8.63, 3.98, 6.8], [2.56, 6.54, 4.22], [9.39, 5.99, 5.14], [4.01, 6.93, 6.92], [0.77, 9.92, 8.46], [7.31, 2.2, 8.47], [7.78, 8.66, 4.53], [10.58, 8.16, 3.66], [0.24, 1.24, 10.67], [1.03, 4.9, 5.85], [3.21, 9.96, 3.59], [2.25, 10.13, 0.02], [5.63, 2.22, 2.84], [2.72, 4.76, 8.97], [9.93, 2.69, 2.25], [0.91, 7.57, 6.48], [0.56, 6.08, 8.46], [0.78, 7.96, 10.45], [10.07, 1.09, 7.69], [7.09, 10.6, 9.66], [5.0, 8.0, 4.7], [5.39, 0.18, 4.51], [4.52, 8.25, 1.34], [1.82, 3.44, 3.27], [2.88, 1.54, 1.42], [0.71, 0.87, 3.05], [1.62, 10.27, 5.52], [5.84, 4.15, 4.5], [8.95, 6.98, 8.13], [10.75, 2.35, 5.36], [4.94, 1.9, 6.89], [7.34, 0.01, 6.95], [9.96, 10.46, 4.58], [3.41, 1.83, 4.65], [1.87, 8.22, 2.17], [4.62, 5.84, 3.08], [10.81, 3.68, 9.09], [4.14, 4.14, 1.19], [9.49, 9.04, 9.76], [3.93, 7.35, 9.62], [2.03, 2.24, 7.14], [9.46, 9.04, 6.99], [10.05, 5.9, 0.27], [0.97, 4.03, 0.92], [7.85, 2.36, 4.95]], "Sc": [[2.57, 5.01, 2.31], [2.25, 5.86, 7.21], [1.08, 5.2, 10.2], [9.56, 5.02, 8.17], [8.48, 1.96, 6.9], [5.91, 9.31, 0.24], [3.45, 0.04, 5.61], [7.95, 6.57, 10.73], [1.04, 9.83, 3.54], [2.78, 8.16, 0.21], [4.28, 5.48, 10.46], [6.9, 1.02, 1.63], [10.79, 10.46, 6.48], [5.66, 2.16, 4.94], [8.3, 7.42, 6.06], [9.78, 4.61, 1.86], [4.05, 0.86, 2.87], [6.23, 9.53, 5.46]]}}, "density": {"method": "The volume that VASP's r²SCAN+rVV10 gave after the learned potential's quench.", "known_error": "It was 4% from the measured density (root mean square) in 45 oxide glasses and dense films.", "g_per_cm3": 6.8}, "thermal_conductivity": {"method": "Calculated by the harmonic theory of Allen and Feldman, in r²SCAN+rVV10 without spin, by our plane-wave PAW DFT code. That relaxed the cell's atoms again at its volume, to 0.003 eV/Å, and found its force constants by perturbation theory, at 500 eV and Γ. They were interpolated to 4×4×4 wavevectors, with the long-ranged forces of the Born charges. A mode's diffusivity sums its couplings to the others by the heat flux, and we gave that sum's delta function a Gaussian's standard deviation of 1.1 meV, which is four spacings of the lower half of the modes. The modes have Bose–Einstein statistics, and the structure is frozen at every temperature. Anharmonicity, the long free paths of sound waves, any electrons' heat and a film's interfaces are left out.", "known_error": "It usually reads low, and it failed its check on films. For about 55 bulk oxide glasses at room temperature, it gave a median 0.8 of the measured value, and 0.65 to 1.1 for eight in ten. About a quarter of those were measured as diffusivities, which we multiplied by our own heat capacities. For 19 oxide and nitride films the median was 0.8 too, but that range was 0.5 to 1.6, and it predicted the changes between one laboratory's films no better than assuming none. In–Zn and In–Ga–Zn oxides read 0.45 to 0.75, and no oxide of Hf or Zr could be checked. Other temperatures are nearly unchecked, and the cold values can be much lower still, as Si₃N₄'s was at 100 K.", "at_300_k_w_per_m_k": 0.888, "along_x_y_and_z_at_300_k_w_per_m_k": [0.873, 0.924, 0.866], "by_temperature_w_per_m_k": {"100 K": 0.414, "150 K": 0.592, "200 K": 0.725, "250 K": 0.82, "300 K": 0.888, "400 K": 0.971, "500 K": 1.02, "600 K": 1.04}}, "dielectric_response": {"method": "Perturbation theory in r²SCAN+rVV10 by our DFT code, on a shifted 2×2×2 mesh, with the ions' part from the harmonic modes at Γ. One soft mode can dominate that part in a cell.", "known_error": "These weren't themselves checked against measurements. In 356 oxide cells both constants were a median 2% above those of a method in VASP, whose static constant erred by about 25% against measured oxides. That one was 1.6 to 1.8 times too high for five of nine films with much La or Zr, and only 0.4 to 0.6 of the four highest measured constants, those of Nb₂O₅, SrTa₂O₆, LaLuO₃ and a bismuth borate.", "electronic_dielectric_constant": 4.26, "static_dielectric_constant": 20.2, "mean_born_charges_e": {"Hf": 4.91, "O": -2.49, "Sc": 3.81}}, "notes_on_the_results": {"remarks": ["2 of the 6 melts showed Bragg peaks at first, and ended amorphous only when cooled again, faster."]}, "run_times": ["r²SCAN+rVV10 relaxation, perturbation theory with a field and Allen–Feldman sums in our DFT code (102 atoms): 808 s on 16 vCPUs (AMD EPYC)."]}